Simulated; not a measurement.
{"material": "amorphous Ga₀.₉Zr₀.₁O₁.₅₅ on GaN", "family": "amorphous insulators on GaN and silicon carbide", "design": {"channel": "GaN", "host": "Ga", "guest": "Zr", "share": 0.1, "nitrogen": 0}, "what": "band alignment of amorphous Ga₀.₉Zr₀.₁O₁.₅₅ on GaN(0001)", "method": "The line-up is the mean of 10 stacks in r²SCAN, and the insulator's edges are the median of 6 vibrating cells in dielectric-dependent PBE0. All were quenched with the learned potential PET-MAD. The channel's edges are HSE06's, with spin–orbit coupling. The code is our DFT code, but for the channel's lattice and spin–orbit shift and the permittivity, which are VASP's. The interfaces are abrupt, with no interlayer. A stack has a gap if r²SCAN gives it over 0.3 eV at its one k-point. The others are averaged in, and the barriers are unsound if they are the majority. The optical permittivity is from r²SCAN in VASP.", "check_against_measurements": {"summary": "Barriers for holes were compared with 18 photoemission values from three groups, mostly of simple oxides on GaN. A change of insulator within one group's values was 0.63 eV off, against 1.03 eV for predicting no change, but among the metal oxides alone it was hardly better than predicting no change. Barriers for electrons failed the same check (1.6 eV off, no better than no change), and oxynitrides, the interface's own dipole and the other properties are unchecked.", "properties": {"barrier for holes": {"bar": "missed, with an error in a change of 0.63 eV, where 0.5 was allowed and predicting no change gives 1.03", "least_change_taken_as_resolved": "0.65 eV"}}, "failed": {"barrier for electrons": "an error in a change of 1.63 eV, against a bar of 0.50 and 1.60 for predicting no change"}}, "known_limit": "Against 12 measured cases on GaN and SiC, ten of this method's conduction edges were within about 0.8 eV, as often high as low. MgO's was about 3 eV too low, and that of an oxide of Al and Ti 1.5 eV too high. So a change in the barrier for electrons between insulators was no better than predicting none.", "caveats": ["By our own rule, a cell is partly crystallised if its cations' strongest Bragg peak is over half a perfect crystal's. Glassy ones have 0.15 to 0.4 of it, and some lie between.", "The hybrid's gaps of these glasses can miss those of real films by about 2 eV either way. Silica's is 9.9 eV against a measured 8.9 (Afanas'ev and Stesmans, 2000), and MgO's barriers on GaN are 2.3 eV for holes and 0.1 for electrons, against a measured 1.2 and 2.8 (Supardan and colleagues, 2019)."], "against_photoemission": "This very pair wasn't compared. In the check's Ga₂O₃ on GaN, the insulator's conduction edge over the channel's valence edge is 0.38 eV below one group's measured value, and the barrier for holes is within 0.1 eV of one group's measured value. This design may miss by another amount.", "percent_of_stacks_with_a_gap": 100.0, "channel_gap_ev": 3.154, "values": {"electron_barrier_ev": 0.414, "hole_barrier_ev": 1.357, "insulator_gap_ev": 4.925, "density_g_cm3": 5.057, "optical_permittivity": 3.526}, "standard_errors_of_sampling": {"electron_barrier_ev": 0.085, "hole_barrier_ev": 0.106, "insulator_gap_ev": 0.096, "density_g_cm3": 0.069, "optical_permittivity": 0.045}, "partly_crystallised_but_counted_with_the_rest": {"stacks": "0 of 10", "cells_of_the_glass": "0 of 6"}, "definitions": "The barrier for holes is the channel's valence edge less the insulator's, and that for electrons is the insulator's conduction edge less the channel's. By our own rule, the glass's valence edge passes over one filled level for every 20 anions, which in oxides usually puts it 0.2 to 0.7 eV under the highest, and with nitrogen can put it further. Its conduction edge passes over up to as many empty levels that are spread over fewer than ten atoms.", "run_times": ["r²SCAN and HSE06 on the channel's crystal in our DFT code (4 atoms): 11 s on 16 vCPUs (Intel Xeon).", "melt, quench and vibrations of the glass with PET-MAD, 6 runs (120 atoms): 2,066 to 2,532 s each on 4 vCPUs (AMD EPYC).", "r²SCAN relaxation of the glass in our DFT code, 6 runs (120 atoms): 149 to 357 s each on 16 vCPUs (AMD EPYC, Intel Xeon).", "levels of the glass in our DFT code, once with HSE06 and twice with dielectric-dependent PBE0, 6 runs (120 atoms): 392 to 522 s each on 16 vCPUs (AMD EPYC).", "melt and quench of the insulator on the channel with PET-MAD, 10 runs (302 atoms): 672 to 1,712 s each on 16 vCPUs (AMD EPYC, Intel Xeon).", "r²SCAN relaxation of the stack in our DFT code, 10 runs (392 atoms): 501 to 962 s each on 16 vCPUs (Intel Xeon)."]}